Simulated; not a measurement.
{"formula": "MoS2", "space_group": "P6_3/mmc", "property": "a dopant's or impurity's charge states, levels and formation energy", "of": {"defect": "interstitial Au"}, "series": ["Guests between the atoms in MoS2 (P6_3/mmc)", "Au between the atoms in different crystals"], "results": {"r²SCAN+rVV10": {"method": {"name": "r²SCAN+rVV10 supercell at one k-point, searched from several starting structures in PBEsol, corrected for its size, and set against HSE06's band edges, with the energies of the states that are stable or nearly so from a larger supercell of 114 atoms at four k-points", "program": "VASP 6.6.1 for the supercells and the alignment of the band edges, and our DFT code for the host's permittivities, gap in HSE06 and competing phases, with our own scripts for the search, the relaxations and the size correction", "known_error": "As it's run here, against 10 measured levels of interstitials (all in Si or Ge), this method was 0.08 eV off on average, or 7% of the gap (18% at worst), where guessing mid-gap is 27% off. Any that it didn't find in the gap (2) count as at its edge. That passed our mark. As it's run here, against 33 measured levels of 4d and 5d metals on a site (21 in Si or Ge), this method was 0.18 eV off on average, or 14% of the gap (35% at worst), and mostly too high, where guessing mid-gap is 26% off. Any that it didn't find in the gap (5) count as at its edge. That passed our mark. The tests of the method as it's run here weren't blind: the calculation, and our rules for which values count, were refined after results on those cases had been seen, though nothing was fitted to them. Formation energies were checked only for 8 interstitial 3d metals in Si, and were 0.43 eV (16%) from measured ones on average, and mostly too low.", "formation_energies": "They are VASP's, all raised by 0.01 eV, which is our DFT code's difference from it on single points at a charge of +1, each with its own elements. That is because VASP's PAW files here are lighter."}, "values": {"host_band_gap_in_HSE06_eV": 1.48, "stable_charges": [1, 0], "further_charges_may_be_stable": true, "transition_levels": [{"charges": "+1/0", "above_valence_band_eV": 1.2, "below_conduction_band_eV": 0.28}], "formation_energy_with_fermi_level_at_valence_band_top_eV": {"+1": 1.88, "0": 3.08}, "formation_energy_with_fermi_level_in_mid_gap_eV": 2.62, "growth_for_these_energies": {"favours_the_defect": "most", "chemical_potentials_from_elements_at_0_K_eV": {"Au": 0.0}, "in_equilibrium_with": ["elemental Au"]}, "unpaired_electrons": {"+1": 0, "0": 1}, "capture_of_a_carrier": {"check_of_the_relaxation_energy": {"method": "r²SCAN+rVV10 in VASP, on its own structures, corrected for each cell's size", "in_the_first_supercell_at_one_k_point_eV": 0.3, "in_114_atoms_with_four_k_points_eV": 0.3}, "charge_before": 0, "captures": "hole", "zero_phonon_line_eV": 1.2, "relaxation_energy_eV": 0.3, "mean_phonon_energy_meV": null, "huang_rhys_factor": null, "classical_barrier_to_nonradiative_capture_eV": null, "emission_peak_if_radiative_eV": 0.9, "emission_width_at_300_K_eV": null}}, "bader_charges": {"method": "Bader's partition of r²SCAN+rVV10's density in our DFT code, on VASP's structures and spins, in units of e. They are usually much smaller than formal charges.", "by_the_cell's_charge": {"+1": {"guest": 0.27, "nearest_neighbours": [{"element": "S", "count": 4, "mean_charge": -0.64, "in_the_perfect_crystal": -0.66}]}, "0": {"guest": 0.29, "nearest_neighbours": [{"element": "S", "count": 6, "mean_charge": -0.67, "in_the_perfect_crystal": -0.66}]}, "−1": {"guest": 0.18, "nearest_neighbours": [{"element": "S", "count": 6, "mean_charge": -0.67, "in_the_perfect_crystal": -0.66}]}}}, "second_code": {"method": "Our DFT code repeated the stable states in r²SCAN+rVV10 as single points on VASP's structures and spins, with its own PAW files and its own energies of the elements. It then searched each for a lower electronic state, with the spin free and the atoms held. The structures, the band edges, any change in a larger supercell and any hydrogen-like estimate are taken from the first calculation, so those aren't checked.", "levels_above_valence_band": {"(+1/0)": {"VASP_eV": 1.2, "dft_eV": 1.19, "difference_as_percent_of_the_gap": -1.0}}, "formation_energy_from_the_elements_in_mid_gap": {"VASP_eV": 2.61, "dft_eV": 2.62, "difference_as_percent": 0.3}, "search_by_charge": {"+1": "It found no state more than 0.05 eV lower.", "0": "It found no state more than 0.05 eV lower.", "−1": "It found no state more than 0.05 eV lower."}}, "g0w0": {"method": "Our DFT code ran G₀W₀ from r²SCAN, without spin–orbit coupling, on the host's own cell, with a k-mesh of 5×5×2, and on the defect's closed shells, with the supercell's 54 sites and one k-point. A closed shell's quasiparticle gives the level with the atoms held, and our own code corrects that for the cell's size, taking its charge as a point. It also adds the change that treating the layers as dielectric slabs makes to r²SCAN+rVV10's level in that cell. VASP's energy of the relaxation that follows is added where an electron leaves, and subtracted where one arrives. A level that takes several electrons at once is the mean of its steps. These levels weren't converged in the cell's size or checked against measurements, and a d or f level can depend strongly on the functional from which G₀W₀ starts.", "host's_gap_eV": 1.41, "levels": {"(+1/0)": {"r²SCAN+rVV10's_level_as_percent_of_HSE06's_gap": 81, "G₀W₀'s_level_above_its_valence_band_eV": 1.17, "as_percent_of_its_gap": 83, "steps": [{"from_charge": 1, "to_charge": 0, "G₀W₀'s_level_with_the_atoms_held_eV": 1.38, "r²SCAN+rVV10's_relaxation_energy_eV": 0.19, "change_in_a_larger_supercell_eV": -0.02}]}}}}, "HSE06": {"method": {"name": "HSE06 supercell at one k-point, with the atoms relaxed from where r²SCAN+rVV10 left them after a search in PBEsol, and corrected for its size, with r²SCAN+rVV10's changes of energy in a larger supercell of 114 atoms at four k-points", "program": "Our DFT code, after the semilocal runs in VASP 6.6.1, with our own scripts for the search, the relaxations and the size correction", "known_error": "As it's run here, against 9 measured levels of interstitials (all in Si or Ge), this method was 0.13 eV off on average, or 12% of the gap (28% at worst), where guessing mid-gap is 26% off. Any that it didn't find in the gap (2) count as at its edge. That missed our pass mark, since it lacked over a fifth of the levels. It gave no value for 1 more. As it's run here, against 33 measured levels of 4d and 5d metals on a site (21 in Si or Ge), this method was 0.12 eV off on average, or 10% of the gap (32% at worst), and mostly too high, where guessing mid-gap is 26% off. Any that it didn't find in the gap (6) count as at its edge. That passed our mark. The tests of the method as it's run here weren't blind: the calculation, and our rules for which values count, were refined after results on those cases had been seen, though nothing was fitted to them."}, "values": {"host_band_gap_eV": 1.35, "stable_charges": [1, 0, -1], "transition_levels": [{"charges": "+1/0", "rests_on": "a hydrogen-like model with r²SCAN's band mass", "above_valence_band_eV": 1.26, "below_conduction_band_eV": 0.09, "kind": "shallow donor"}, {"charges": "0/-1", "above_valence_band_eV": 1.29, "below_conduction_band_eV": 0.06}]}}, "DD-RSH-CAM": {"method": {"name": "DD-RSH-CAM supercell at one k-point, with the atoms relaxed from where r²SCAN+rVV10 left them after a search in PBEsol, and corrected for its size, with r²SCAN+rVV10's changes of energy in a larger supercell of 114 atoms at four k-points", "program": "Our DFT code, after the semilocal runs in VASP 6.6.1, with our own scripts for the search, the relaxations and the size correction", "known_error": "As it's run here, against 9 measured levels of interstitials (all in Si or Ge), this method was 0.23 eV off on average, or 20% of the gap (54% at worst), and mostly too high, where guessing mid-gap is 26% off. Any that it didn't find in the gap (2) count as at its edge. That missed our pass mark, since it lacked over a fifth of the levels. It gave no value for 1 more. As it's run here, against 31 measured levels of 4d and 5d metals on a site (21 in Si or Ge), this method was 0.17 eV off on average, or 13% of the gap (32% at worst), and mostly too high, where guessing mid-gap is 25% off. Any that it didn't find in the gap (6) count as at its edge. That passed our mark. It gave no value for 2 more. The tests of the method as it's run here weren't blind: the calculation, and our rules for which values count, were refined after results on those cases had been seen, though nothing was fitted to them."}, "values": {"host_band_gap_eV": 1.38, "stable_charges": [1, 0, -1], "transition_levels": [{"charges": "+1/0", "above_valence_band_eV": 1.15, "below_conduction_band_eV": 0.23}, {"charges": "0/-1", "above_valence_band_eV": 1.25, "below_conduction_band_eV": 0.13}], "capture_of_a_carrier": {"check_of_the_relaxation_energy": {"method": "r²SCAN+rVV10 in VASP, on its own structures, corrected for each cell's size", "in_the_first_supercell_at_one_k_point_eV": 0.3, "in_114_atoms_with_four_k_points_eV": 0.3}, "charge_before": 0, "captures": "hole", "zero_phonon_line_eV": 1.15, "relaxation_energy_eV": 0.19, "mean_phonon_energy_meV": null, "huang_rhys_factor": null, "classical_barrier_to_nonradiative_capture_eV": null, "emission_peak_if_radiative_eV": 0.96, "emission_width_at_300_K_eV": null}}}}, "agreement": "The functionals r²SCAN+rVV10, HSE06 and DD-RSH-CAM agree that this defect can turn positive (a donor level), but not on whether it can also turn negative (an acceptor level): in r²SCAN+rVV10 it is stable at a charge of +1 and 0; in HSE06 and DD-RSH-CAM at +1, 0 and −1. A level counts here however deep it is, and needn't dope the crystal. In r²SCAN+rVV10 a state at a disputed charge isn't counted, so that difference may not be real. Further charges may be stable in r²SCAN+rVV10. Of the levels that can be compared, (+1/0) differs most: r²SCAN+rVV10, HSE06 and DD-RSH-CAM put it 81%, 93% and 83% of the way up their gaps, and differ by 12% of the gap. In HSE06 it is taken as shallow, with a hydrogen-like model's depth. These results aren't independent: the hybrids start from r²SCAN+rVV10's structures and spins, or from each other's, and try no other charge, and r²SCAN+rVV10 takes HSE06's band edges.", "formation_energy_from_the_elements_in_mid_gap": {"about": "The guest comes from its element at 0 K, and any atom that it replaces returns to its own, so no compound limits their chemical potentials. The Fermi level is in the middle of HSE06's gap, and each method has its own lowest charge there. The elements have r²SCAN's structures and magnetic orders in each method, but for weak moments and moves worth under 0.05 eV, and any change that r²SCAN found in a larger supercell is added in each. Unless it's noted otherwise, the r²SCAN and rev-vdW-DF2 values are VASP's, shifted by our DFT code's difference from it on single points in r²SCAN. The HSE06 value comes from the same code and supercells as its levels, with no dispersion forces. The rev-vdW-DF2 value comes from single points in VASP on r²SCAN's structures and spins, at each charge within 0.5 eV of the lowest in r²SCAN. HSE06's and rev-vdW-DF2's formation energies haven't been checked against measurements.", "r²SCAN+rVV10": {"program": "VASP, shifted towards our DFT code", "charge": 1, "energy_eV": 2.62}, "HSE06": {"program": "our DFT code", "charge": 1, "energy_eV": 2.63, "by_charge_with_fermi_level_at_valence_band_top_eV": {"+1": 1.95}}, "rev-vdW-DF2": {"program": "VASP, shifted towards our DFT code", "charge": 1, "energy_eV": 2.67}, "agreement": {"on_the_sign": "they agree", "spread_eV": 0.05, "spread_as_percent_of_the_mean_size": 2}}, "explaining_quantities": {"about": "These are for the first supercell, and the charges that came out stable, except those whose energy is only an estimate. Each functional relaxes from the last one's structure, and stops once it's predicted to gain under 8 meV more (16 in r²SCAN, after its first step), so distances may be a few hundredths of an Å off its own minimum, or still the last one's. One k-point can split bonds that should be equal, by as much as 6% for a soft centre in a narrow gap, and so a splitting of that size doesn't show a real distortion. A guest's move off its site may be false too. Orbitals are Kohn–Sham ones at the supercell's one k-point, which misses the band edges, and count from that functional's own valence-band top with no correction for the cell's charge, so they aren't transition levels. The nearest atoms needn't all be bonded.", "host_band_edges_on_r²SCAN+rVV10's_structure_with_the_mean_potentials_aligned": {"r²SCAN+rVV10": {"valence_band_top_eV": 0.0, "conduction_band_bottom_eV": 1.02}, "HSE06": {"valence_band_top_eV": -0.29, "conduction_band_bottom_eV": 1.19}}, "host_static_permittivity_in_r²SCAN_principal_values": [5.8, 14.8, 14.8], "r²SCAN+rVV10": {"moments_and_shares": "within VASP's atomic spheres", "by_charge": {"+1": {"nearest_atoms_Å": {"S": [2.19, 2.4, 2.42, 2.43]}, "largest_move_of_a_host_atom_Å": 0.32, "the_cell's_moment_μB": 0, "highest_filled_orbital": {"eV": -0.26, "percent_on_the_guest": 2}, "lowest_empty_orbital": {"eV": 1.24, "percent_on_the_guest": 2}}, "0": {"nearest_atoms_Å": {"S": [2.52, 2.53, 2.53, 2.53, 2.54, 2.54]}, "largest_move_of_a_host_atom_Å": 0.17, "the_cell's_moment_μB": 1, "moment_on_the_guest_μB": 0.1, "highest_filled_orbital": {"eV": 0.73, "percent_on_the_guest": 14}, "lowest_empty_orbital": {"eV": 0.87, "percent_on_the_guest": 13}}, "-1": {"is_settled": false, "nearest_atoms_Å": {"S": [2.52, 2.52, 2.52, 2.53, 2.54, 2.54]}, "largest_move_of_a_host_atom_Å": 0.18, "the_cell's_moment_μB": 0, "highest_filled_orbital": {"eV": 0.79, "percent_on_the_guest": 13}, "lowest_empty_orbital": {"eV": 1.25, "percent_on_the_guest": 0}}}}, "HSE06": {"moments_and_shares": "Hirshfeld's and Voronoi's, in our DFT code", "by_charge": {"+1": {"nearest_atoms_Å": {"S": [2.2, 2.41, 2.43, 2.44]}, "largest_move_of_a_host_atom_Å": 0.3, "the_cell's_moment_μB": 0, "highest_filled_orbital": {"eV": -0.28, "percent_on_the_guest": 2}, "lowest_empty_orbital": {"eV": 1.67, "percent_on_the_guest": 1}}, "-1": {"nearest_atoms_Å": {"S": [2.53, 2.53, 2.53, 2.54, 2.55, 2.55]}, "largest_move_of_a_host_atom_Å": 0.18, "the_cell's_moment_μB": 0, "highest_filled_orbital": {"eV": 0.99, "percent_on_the_guest": 12}, "lowest_empty_orbital": {"eV": 1.7, "percent_on_the_guest": 0}}}}, "DD-RSH-CAM": {"moments_and_shares": "Hirshfeld's and Voronoi's, in our DFT code", "by_charge": {"+1": {"nearest_atoms_Å": {"S": [2.21, 2.42, 2.44, 2.45]}, "largest_move_of_a_host_atom_Å": 0.31, "the_cell's_moment_μB": 0, "highest_filled_orbital": {"eV": -0.27, "percent_on_the_guest": 2}, "lowest_empty_orbital": {"eV": 1.68, "percent_on_the_guest": 1}}, "0": {"nearest_atoms_Å": {"S": [2.54, 2.55, 2.55, 2.55, 2.55, 2.55]}, "largest_move_of_a_host_atom_Å": 0.17, "the_cell's_moment_μB": 1, "moment_on_the_guest_μB": 0.12, "highest_filled_orbital": {"eV": 0.89, "percent_on_the_guest": 13}, "lowest_empty_orbital": {"eV": 1.39, "percent_on_the_guest": 12}}, "-1": {"nearest_atoms_Å": {"S": [2.54, 2.54, 2.54, 2.55, 2.55, 2.56]}, "largest_move_of_a_host_atom_Å": 0.18, "the_cell's_moment_μB": 0, "highest_filled_orbital": {"eV": 0.95, "percent_on_the_guest": 12}, "lowest_empty_orbital": {"eV": 1.71, "percent_on_the_guest": 0}}}}}, "structure": {"host": {"relaxed_in": "r²SCAN+rVV10", "relaxed_by": "our DFT code", "cell": {"a": 3.173, "c": 12.436}, "sites": [["Mo", "2c", "1/3", "2/3", 0.25], ["S", "4f", "1/3", "2/3", 0.6249]], "starting_structure": "a measured one from the Crystallography Open Database"}, "defect_in_r²SCAN+rVV10": {"supercell_vectors_Å": [[9.52, 0.0, 0.0], [4.76, 8.244, 0.0], [0.0, 0.0, 12.436]], "the_16_nearest_atoms_from_the_guest_by_charge_Å": {"+1": [["S", 0.03, 0.01, -2.19], ["S", -1.7, -0.99, 1.38], ["S", 0.04, 2.0, 1.38], ["S", 1.75, -0.97, 1.38], ["Mo", 0.02, 0.01, 2.87], ["S", -3.13, 0.0, -1.98], ["S", -1.56, -2.72, -1.98], ["S", -1.54, 2.75, -1.97], ["S", 1.62, -2.73, -1.97], ["S", 1.6, 2.75, -1.98], ["S", 3.19, 0.0, -1.98], ["S", -3.15, 1.85, 1.36], ["S", 0.03, -3.66, 1.36], ["S", 3.21, 1.85, 1.37], ["Mo", -1.59, -0.93, -3.58], ["Mo", 0.03, 1.89, -3.58]], "0": [["S", 0.01, 1.85, -1.71], ["S", -1.6, 0.93, 1.72], ["S", 0.01, -1.85, 1.72], ["S", -1.61, -0.93, -1.72], ["S", 1.61, -0.93, -1.72], ["S", 1.62, 0.93, 1.72], ["Mo", -1.58, 0.92, -3.25], ["Mo", 0.01, 1.84, 3.25], ["Mo", 0.01, -1.84, -3.25], ["Mo", -1.59, -0.92, 3.25], ["Mo", 1.6, -0.92, 3.25], ["Mo", 1.6, 0.92, -3.25], ["S", -3.16, -1.83, 1.66], ["S", -3.16, 1.83, -1.66], ["S", 0.01, 3.66, 1.66], ["S", 0.01, -3.66, -1.66]], "-1, not settled": [["S", 0.02, 1.85, -1.71], ["S", -1.6, 0.93, 1.72], ["S", 0.01, -1.86, 1.71], ["S", -1.61, -0.94, -1.71], ["S", 1.62, -0.93, -1.71], ["S", 1.64, 0.93, 1.71], ["Mo", -1.58, 0.91, -3.25], ["Mo", 0.02, 1.83, 3.25], ["Mo", 0.01, -1.84, -3.24], ["Mo", -1.58, -0.92, 3.25], ["Mo", 1.6, -0.92, 3.25], ["Mo", 1.61, 0.91, -3.25], ["S", -3.15, 1.83, -1.67], ["S", -3.15, -1.83, 1.67], ["S", 0.01, 3.65, 1.67], ["S", 0.01, -3.66, -1.66]]}}}, "notes": {"on all the methods": ["Charges from +3 to −1 were calculated, in a supercell of 54 atoms whose images lie 9.5 Å apart. There, at one mean-value k-point, away from Γ, VASP relaxed 52 defect structures with PBEsol, and then, with r²SCAN+rVV10, the best at each charge that the defect held. A relaxation stops, often at its first step in the second functional, once it is predicted to gain under 4 meV more in the first or 8 meV in the second (16 after its first step), and that gain is counted. One that runs out of steps may have up to 50 meV left. The size correction (after Kumagai and Oba) uses a static permittivity of 5.8 to 14.8 by axis. That correction takes the crystal as uniform, and served for the search's comparisons of sites, structures and spins in PBEsol and r²SCAN+rVV10, and for relaxation energies. For the formation energies and levels it was then replaced, in each functional and supercell, by a like correction for a Gaussian charge in a stack of dielectric slabs, one for each layer, with 0.7 Å of vacuum between them and the same overall permittivities. That includes a dipole across the nearest gap between layers, whose size was matched to the far atoms' potentials. None of the tests against measurements used the slabs. Of the structures in PBEsol, 36 began from random places, at charges of +1, 0 and −1. Where PBEsol left other forms near the best there, the lowest few were relaxed in r²SCAN+rVV10 too. Last, three in PBEsol began from the best structure of a nearby charge. That stage found no clearly lower state that is counted. Since the first supercell's size can decide between close structures, one more of them, at a charge of +1, was relaxed in r²SCAN+rVV10 in a larger one too. No clearly lower state came of that.", "Only its likeliest places and some random ones were calculated, so a lower one may have been missed.", "A guest that takes a host atom's site, and leaves that atom between the others, can count as this defect too, but the search often misses such forms. The values aren't compared with those of the two as separate defects, which may cost less.", "Only the nearest neighbours are listed, so longer bonds may be left out.", "Every value leaves out spin–orbit coupling, which in r²SCAN+rVV10 hardly changes the host's gap. It is strong in the 5d shell of Au, so any level or spin that involves that shell is less sure.", "The host was relaxed with its symmetry kept. On a coarser k-mesh that both codes took, VASP's gap with the supercell's PAW files differs from our DFT code's in HSE06 by +0.013 eV (+0.9%), and in DD-RSH-CAM by +0.011 eV (+0.7%).", "DD-RSH-CAM's share of exact exchange comes from the electronic permittivity in r²SCAN, and wasn't made self-consistent. Fitted to the screening in the random-phase approximation on r²SCAN's bands, its inverse range is 1.39 Å⁻¹.", "The search can still miss a lower structure. In 91 settled defects of a random sample, twelve further random starting structures at each charge that they held lowered the least energy at some Fermi level by over 0.1 eV in 11, in r²SCAN's first supercell. The median of those falls was 0.4 eV (17% of the gap), and the largest 1.9 eV. Counting unstable charges too, 27 of 424 states fell by over 0.1 eV. This record's values include no such further random structures.", "To scale any error here, 0.1 eV is 6.8% of this crystal's gap in HSE06. The tests and other runs of ours that the methods' notes cite mostly used earlier builds of the programs."], "on r²SCAN+rVV10": ["Aligned by the mean electrostatic potential, HSE06's valence-band top lies 0.29 eV below r²SCAN+rVV10's, and its conduction-band bottom 0.17 eV above r²SCAN+rVV10's, whose gap is 1.02 eV with the supercell's settings. Unless it is said below, a deep level stays put while those edges move, so its depth changes by that edge's shift.", "With r²SCAN+rVV10, VASP also relaxed the states that are stable or nearly so in a larger supercell, of 114 atoms whose images lie 13.8 Å apart, and corrected them likewise. That changed their energies by +0.07 eV at +1, +0.04 eV at 0 and +0.01 eV at −1. In that cell they and the perfect crystal were last relaxed with four k-points in place of one, which by itself changed their energies by up to 0.01 eV. The results include those changes, while the structures and the relaxation that follows a capture are the first cell's. Any other charge takes the change of the nearest one that was repeated. Counting from the valence-band top, the first cell alone gave (+1/0) at 1.22 eV; (0/−1) at 1.24 eV. Not all of that is settled.", "At a charge of +1, it has 4 S at 2.19 to 2.43 Å. At a charge of 0, with one unpaired electron and 67% of the atoms' spin on one Au and six Mo, it has 6 S at 2.53 Å. At a charge of −1, it has 6 S at 2.52 to 2.54 Å.", "At a charge of 0 the defect can capture a hole from the valence-band top, which frees 1.20 eV. The atoms then rearrange, by 25.0 amu^½ Å in mass-weighted distance, and give 0.30 eV to phonons, so the emission peaks at 0.90 eV. An atom moves by 1.5 Å or more, even to the nearest copy of the final structure. Any error in HSE06's gap passes into these energies. So this capture's relaxation probably includes a step from one well to another, which one pair of parabolas doesn't describe, and no phonon energy, Huang–Rhys factor, barrier or width is given. This isn't the light of a transition within Au's own d or f shells, which wasn't calculated. In our tests of an earlier version of this method in GaN, emission peaks were 0.15 to 0.9 eV too low, or 4 to 26% of its gap.", "Each layer's mean position in its plane was held, since in a supercell one defect can make whole layers slide, as it couldn't in a large crystal. Where Au has a partly filled d or f shell, its levels are less sure, since r²SCAN misplaces such a shell.", "The energy at a charge of −1 turns on whether one of its orbitals shifts with a band edge from r²SCAN to HSE06, so neither that nor its levels are settled. Whether a charge more negative than 0 is stable isn't known, since that turns on an energy that this method can't give.", "These numbers aren't settled, and are only for information. With the Fermi level at the valence-band top, the formation energy came out at 4.29 eV at a charge of −1. Counted from the valence-band top, the runs put the level (0/−1) at 1.21 eV.", "The chemical potentials rest on energies at 0 K in r²SCAN+rVV10, by our DFT code, of the elements, the host and any competing phases, each relaxed within its symmetry and searched for lower magnetic states in small cells. Those phases were picked from lists of known and predicted crystals by earlier calculations and learned potentials' estimates, so one may have been missed. Unmeasured cells that seem to be only the host with a little of the guest weren't counted."], "on HSE06": ["Our DFT code then relaxed the perfect cell and three of the defect's structures in HSE06, on the same lattice but without dispersion forces. The perfect cell's atoms moved by up to 0.02 Å, which gained 0.14 eV, and the defect's structures were given the same moves beforehand. The valence-band top and the gap of 1.35 eV are HSE06's by our DFT code for the crystal's own cell, whose atoms were relaxed likewise, but on a k-mesh and with its symmetry kept. That narrowed the gap by 0.13 eV.", "At each structure's end our DFT code searched for a lower electronic state, with the net spin free. The atoms were held in that search, so it can miss a state that is lower only once they have moved. For the states that count it found none more than 0.03 eV lower.", "With r²SCAN+rVV10, VASP also relaxed the states that are stable or nearly so in a larger supercell, of 114 atoms whose images lie 13.8 Å apart, and corrected them likewise. That changed their energies by +0.07 eV at +1, +0.04 eV at 0 and +0.01 eV at −1. In that cell they and the perfect crystal were last relaxed with four k-points in place of one, which by itself changed their energies by up to 0.01 eV. HSE06 wasn't run in that cell, and its energies at those charges are given the same changes. Any other charge takes the change of the nearest one that was repeated.", "As the Fermi level rises through the gap, the defect's charge goes from +1 to 0, then −1. (+1/0) is shallow: no deeper state of its electron was found, and a hydrogen-like model with a calculated band mass of 0.78 free-electron masses binds it by roughly 0.09 eV. (0/−1) lies 1.29 eV above the valence-band top and 0.06 eV below the conduction-band bottom.", "Counting from the valence-band top, the study from r²SCAN+rVV10's energies, in HSE06's gap of 1.48 eV on r²SCAN's structure, has (+1/0) at 1.20 eV; (0/−1) at 1.21 eV. Not all of that study's levels are settled.", "At a charge of +1, it has 4 S at 2.20 to 2.44 Å. At a charge of −1, it has 6 S at 2.54 Å.", "The defect's own relaxation in HSE06 gained 0.01 eV at +1, 0.00 eV at 0 and 0.00 eV at −1.", "Each layer's mean position in its plane was held, since in a supercell one defect can make whole layers slide, as it couldn't in a large crystal. Where Au has a partly filled d or f shell, its levels are less sure, since its starting structures and spins come from semilocal functionals, and a hybrid too can misplace such a shell.", "A shallow level's depth isn't the hybrid's own, since the model takes the mass and permittivity that the study in r²SCAN used. The level (0/−1) lies so near the conduction-band bottom that the charge −1 may not be stable."], "on DD-RSH-CAM": ["Our DFT code then relaxed the perfect cell and three of the defect's structures in DD-RSH-CAM, on the same lattice but without dispersion forces. The perfect cell's atoms moved by up to 0.02 Å, which gained 0.14 eV, and the defect's structures were given the same moves beforehand. The valence-band top and the gap of 1.38 eV are DD-RSH-CAM's by our DFT code for the crystal's own cell, whose atoms were relaxed likewise, but on a k-mesh and with its symmetry kept. That narrowed the gap by 0.11 eV. DD-RSH-CAM's share of exact exchange falls from 100% at short range to 8% at long range, which is the inverse of the crystal's electronic permittivity, and is half way between at 0.3 Å. Where a band edge is made of d levels whose shell isn't full, DD-RSH-CAM's gap can be far too wide: by 1 to 3 eV in the monoxides from MnO to NiO (Liu et al., 2020, J. Phys.: Condens. Matter 32, 015502). In our tests it is 0.7 eV too wide in TiO₂, whose shell is empty, and in LiCoO₂, whose cobalt has no moment, it is 6.5 eV where HSE06 gives 4.2.", "At each structure's end our DFT code searched for a lower electronic state, with the net spin free. The atoms were held in that search, so it can miss a state that is lower only once they have moved. For the states that count it found none more than 0.03 eV lower.", "With r²SCAN+rVV10, VASP also relaxed the states that are stable or nearly so in a larger supercell, of 114 atoms whose images lie 13.8 Å apart, and corrected them likewise. That changed their energies by +0.07 eV at +1, +0.04 eV at 0 and +0.01 eV at −1. In that cell they and the perfect crystal were last relaxed with four k-points in place of one, which by itself changed their energies by up to 0.01 eV. DD-RSH-CAM wasn't run in that cell, and its energies at those charges are given the same changes. Any other charge takes the change of the nearest one that was repeated.", "As the Fermi level rises through the gap, the defect's charge goes from +1 to 0, then −1. (+1/0) lies 1.15 eV above the valence-band top and 0.23 eV below the conduction-band bottom. (0/−1) lies 1.25 eV above the valence-band top and 0.13 eV below the conduction-band bottom.", "Counting from the valence-band top, the study from r²SCAN+rVV10's energies, in HSE06's gap of 1.5 eV, has (+1/0) at 1.20 eV; (0/−1) at 1.21 eV. That puts (+1/0) 0.28 eV and (0/−1) 0.27 eV below HSE06's conduction-band bottom. Not all of that study's levels are settled.", "At a charge of +1, it has 4 S at 2.21 to 2.45 Å. At a charge of 0, with one unpaired electron and 53% of the atoms' spin on one Au and six Mo, it has 6 S at 2.55 Å. At a charge of −1, it has 6 S at 2.55 Å.", "The defect's own relaxation in DD-RSH-CAM gained 0.01 eV at +1, 0.01 eV at 0 and 0.01 eV at −1.", "At a charge of 0 the defect can capture a hole from the valence-band top, which frees 1.15 eV. The atoms then rearrange, by 25.0 amu^½ Å in mass-weighted distance, and give 0.19 eV to phonons, so the emission peaks at 0.96 eV. An atom moves by 1.5 Å or more, even to the nearest copy of the final structure. Any error in DD-RSH-CAM's gap passes into these energies. So this capture's relaxation probably includes a step from one well to another, which one pair of parabolas doesn't describe, and no phonon energy, Huang–Rhys factor, barrier or width is given. This isn't the light of a transition within Au's own d or f shells, which wasn't calculated. This hybrid's light, as it's calculated here, wasn't checked against measurement.", "Each layer's mean position in its plane was held, since in a supercell one defect can make whole layers slide, as it couldn't in a large crystal. Where Au has a partly filled d or f shell, its levels are less sure, since its starting structures and spins come from semilocal functionals, and a hybrid too can misplace such a shell.", "The charge 0 is stable by only 0.05 eV, which is within this method's error, so it may not be stable at all."]}, "run_times": ["HSE06 single point, with a search for lower states, in our DFT code (54 atoms): 173 s on 8 vCPUs (AMD EPYC).", "HSE06 relaxation, with a search for lower states, in our DFT code (54 atoms): 100 s on 8 vCPUs (AMD EPYC).", "HSE06 band edges of the host in our DFT code, 2 runs (6 atoms): 11 to 12 s each on 16 vCPUs (AMD EPYC, Intel Xeon).", "HSE06 relaxation of the host's own cell in our DFT code (6 atoms): 13 s on 8 vCPUs (AMD EPYC).", "HSE06 relaxation, with a search for lower states, in our DFT code, 3 runs (55 atoms): 14 to 24 s each on one H200.", "DD-RSH-CAM single point, with a search for lower states, in our DFT code (54 atoms): 247 s on 8 vCPUs (AMD EPYC).", "DD-RSH-CAM relaxation, with a search for lower states, in our DFT code, 2 runs (54 to 55 atoms): 138 to 289 s each on 8 vCPUs (AMD EPYC).", "DD-RSH-CAM band edges of the host in our DFT code, 2 runs (6 atoms): 12 to 15 s each on 16 vCPUs (AMD EPYC, Intel Xeon).", "DD-RSH-CAM relaxation of the host's own cell in our DFT code (6 atoms): 11 s on 8 vCPUs (AMD EPYC).", "DD-RSH-CAM relaxation, with a search for lower states, in our DFT code, 3 runs (55 atoms): 24 to 33 s each on one H200.", "DD-RSH-CAM single point, with a search for lower states, in our DFT code (55 atoms): 11 s on one H200.", "HSE06 single point of a reference in our DFT code (1 atoms): 9 s on 8 vCPUs (AMD EPYC).", "r²SCAN+rVV10 single point, with a search for lower states, in our DFT code, 4 runs (54 to 55 atoms): 63 to 368 s each on 8 vCPUs (AMD EPYC, Intel Xeon).", "r²SCAN+rVV10 single point of a reference in our DFT code (1 atoms): 4 s on 8 vCPUs (AMD EPYC).", "G₀W₀ of the host in our DFT code (6 atoms): 5 s on 32 vCPUs (AMD EPYC).", "G₀W₀ of a doped supercell in our DFT code (55 atoms): 97 s on 16 vCPUs (AMD EPYC 9755)."]}